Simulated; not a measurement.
{"property": "formation energy and charge levels of a defect in a 2D semiconductor or insulator", "host": "monolayer MoSSe (Janus 2H)", "formula": "MoSSe", "defect": "an interstitial of Ni inside the layer", "symbol": "Ni_i", "series": ["Interstitials in monolayer MoSSe, with what is put in changing", "Monolayers with Ni as an interstitial, with the host changing"], "method": "Plane-wave PAW DFT, on a free-standing monolayer that repeats only in its plane, with no symmetry and no vibrations. r²SCAN+rVV10 made 92 rough relaxations in a cell of 48 sites at one k-point, from different sites, remade bonds, random moves and net spins, and from the lowest neutral shapes among 120 relaxations in a learned potential. The search had no starts from the learned potential PET-MAD. In 3,051 other cases its starts gave a neutral form over 0.1 eV (4% of a typical gap) below the other first starts' in 1.0%, and such a form of another defect in 2.4%. That test covered only neutral states. r²SCAN+rVV10 relaxed the lowest few at each charge in the main cell of 108 sites at Γ, and HSE06, which has no dispersion here, relaxed the lowest few of those, and each charge's shape at the next. r²SCAN+rVV10 also tried HSE06's lowest. rev-vdW-DF2 relaxed only r²SCAN+rVV10's lowest, or failing that HSE06's. Each of these three functionals has its own lattice, which is held. Forces were brought under 0.025 eV/Å. The charges from −2 to +2 were tried. The screened hybrid is a single point on HSE06's structure. It is r²SCAN with a share of exact exchange that follows the sheet's calculated screening, from 6% at short range to 100% at long range. Spin–orbit coupling is only in the values that name it, which are single points with any moment along the normal. Each listed charge's lowest state in the main cell was tested by the DFT code's search for lower electronic states. A charged cell is corrected to a lone defect by our own form of the dielectric-slab correction (after Komsa and others, Phys. Rev. X 4, 031044), with r²SCAN+rVV10's static polarisabilities and the far atoms' potentials. The large cell has 243 sites.", "no_result": "r²SCAN+rVV10 held a neutral interstitial, and in HSE06 it came out of the layer or displaced another atom. Only the lowest shapes were tried in HSE06, which may hold a higher one. Where it ended: One Ni lies 0.61 Å beyond the sheet's outer plane of atoms, in a hollow, with 3 Se at 2.14 Å and 3 Mo at 2.90 Å.", "run_times": ["r²SCAN+rVV10 single point (48 atoms): 18 s on 4 vCPUs (AMD EPYC).", "r²SCAN+rVV10 rough relaxations of the search, up to eight in turn, in the DFT code, 21 runs (49 atoms): 77 to 3,168 s each on 4 vCPUs (AMD EPYC 9755).", "relaxations with a learned potential, and not DFT (49 atoms): 3 s on one shared H100.", "r²SCAN+rVV10 single point, 6 runs (108 to 109 atoms): 32 to 186 s each on 16 vCPUs (AMD EPYC, AMD EPYC 9755).", "r²SCAN+rVV10 relaxation, 13 runs (109 atoms): 106 to 572 s each on 16 vCPUs (AMD EPYC 9755, Intel Xeon 6975P-C).", "HSE06 single point (108 atoms): 18 s on one H200.", "HSE06 relaxation, 19 runs (109 atoms): 13 to 48 s each on one H100.", "r²SCAN+rVV10 search for a lower electronic state in the DFT code, 5 runs (109 atoms): 623 to 1,241 s each on 16 vCPUs (AMD EPYC 9755).", "HSE06 search for a lower electronic state in the DFT code, 6 runs (109 atoms): 52 to 95 s each on one H100.", "screened hybrid single point (108 atoms): 24 s on one H200.", "screened hybrid single point with a search for a lower electronic state in the DFT code, 4 runs (109 atoms): 40 to 121 s each on one H100.", "rev-vdW-DF2 single point (108 atoms): 30 s on 16 vCPUs (AMD EPYC).", "rev-vdW-DF2 relaxation with a search for a lower electronic state in the DFT code, 4 runs (109 atoms): 137 to 418 s each on 16 vCPUs (AMD EPYC 9755, Intel Xeon 6975P-C).", "r²SCAN+rVV10 spin–orbit single point (108 atoms): 14 s on one H200.", "r²SCAN+rVV10 spin–orbit single point with a search for a lower electronic state in the DFT code, 4 runs (109 atoms): 20 to 53 s each on one H100.", "r²SCAN+rVV10 single point (243 atoms): 13 s on one H200.", "r²SCAN+rVV10 relaxation, 4 runs (244 atoms): 19 to 73 s each on one H100."]}